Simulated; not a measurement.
{"formula": "YCr(PO4)2", "space_group": "P-3m1", "property": "orbital make-up of the electronic states", "method": {"name": "r²SCAN+U (U = 1 eV on Cr), with Löwdin's projections of the states", "program": "our DFT code", "known_error": "In our tests on eleven compounds of Cr to Ni, VASP's U, which acts on other orbitals than our DFT code's, gave the d states 1 to 9 points more of the valence edge, in one made the lowest empty state another band's, and moved the d states' centre up by up to 0.4 eV and the anion's p down by up to 0.6 in the five where those were compared, while another choice of orbitals often changes a share by 10 to 60% of itself."}, "notes": ["Our DFT code projects the states on free atoms' orbitals, made orthogonal by Löwdin's method, and our own script averages over energy, so counts and shares are approximate.", "A shell's centre is the mean energy of the middle 80% of its filled states, over all its element's atoms, and its marks are the means around their 10% and 90% points. Its count includes its share of the bonds, so a formally empty shell has one too.", "What a shell has below the lowest energy that is counted, as in the 2s bands of N, O and F, is left out, so its count can be short.", "Energies are from the valence-band top, and states are counted down to −12 eV. A shell may have gaps between its marks, so its centre is a mean and needn't be a level. Weight in a distant band can pull a mark far out, and the centre too.", "The U lowers the filled states of the shell that it acts on and raises the empty ones, so these figures depend on its size.", "The shares of the highest filled and the lowest empty state are means over any states that are degenerate with them. Those within 0.3 eV can differ, since a flatter band nearby can outweigh that state.", "The rest of the states lies in shells that aren't named, such as most elements' outer s, or in no orbital, as between the atoms. Most metals' empty p shells aren't projected on, so their neighbours' counts and shares take in part of that weight.", "The d shell of Y is wide enough to take in part of the neighbours' states, so its weight in the filled states can be too high.", "The remaining notes are on the crystal's structure and ground state.", "In our tests on oxides, the gap in r²SCAN with a U missed measured ones by 0.5 eV on average, and was about as often too wide as too narrow.", "r²SCAN+U can choose the wrong magnetic order, or give one to a crystal that really has none."], "structure": {"cell": {"a": 5.059, "c": 6.425}, "sites": [["Y", "1a", 0, 0, 0], ["Cr", "1b", 0, 0, 0.5], ["P", "2d", "1/3", "2/3", 0.2234], ["O", "2d", "1/3", "2/3", 0.9874], ["O", "6i", 0.1669, 0.8331, 0.2977]], "relaxed_in": "r²SCAN+U (U = 1 eV on Cr)", "starting_structure": "a calculated one from the Alexandria database"}, "values": {"filled_shells": {"Y 4d": {"electrons_per_atom": 1.0, "centre_eV": -3.47, "lower_mark_eV": -6.8, "upper_mark_eV": -1.0}, "Cr 3d": {"electrons_per_atom": 4.0, "centre_eV": -2.31, "lower_mark_eV": -6.5, "upper_mark_eV": -0.2}, "P 3p": {"electrons_per_atom": 1.0, "centre_eV": -5.55, "lower_mark_eV": -7.0, "upper_mark_eV": -2.7}, "O 2p": {"electrons_per_atom": 5.0, "centre_eV": -3.28, "lower_mark_eV": -7.0, "upper_mark_eV": -0.8}}, "shares_within_0.3_eV_of_the_valence_band_top_percent": {"O 2p": 50, "Cr 3d": 46, "Y 4d": 1, "P 3p": 1, "the rest": 2}, "shares_within_0.3_eV_of_the_conduction_band_bottom_percent": {"Cr 3d": 69, "O 2p": 16, "P 3p": 1, "Y 4d": 1, "the rest": 13}, "shares_of_the_highest_filled_state_percent": {"O 2p": 49, "Cr 3d": 48, "Y 4d": 1, "the rest": 2}, "shares_of_the_lowest_empty_state_percent": {"Cr 3d": 69, "O 2p": 14, "Y 4d": 1, "P 3p": 1, "the rest": 15}}, "ground_state": {"method": "r²SCAN+U", "program": "our DFT code", "energy_above_hull_meV_per_atom": 101, "magnetic_order": "antiferromagnetic"}, "run_times": {"this_property": ["Our DFT code, r²SCAN+U single point with density of states (24 atoms, 6×6×6 k-mesh, 13×13×13 k-mesh for the density of states, spin-polarised): 2.2 min on 16 vCPUs (AMD EPYC)."]}}